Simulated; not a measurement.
{"formula": "LiAl", "space_group": "Fd-3m", "property": "relaxed structure and ground state", "method": {"name": "r²SCAN+D4", "program": "dft", "in_general": "The crystal is relaxed with density functional theory in a plane-wave PAW code, using r²SCAN+D4, with spin. That is r²SCAN, a meta-GGA functional, with the D4 correction for dispersion forces. DFT starts from a learned potential's guess (PET-MAD or PET-OMat) where that lies near the starting structure, and from the starting structure too where the guess goes far. A few collinear magnetic orders are tried wherever a moment survives, and the relaxation keeps the starting symmetry unless such an order lowers it. All this is at 0 K, for perfectly ordered crystals, without zero-point energy, spin–orbit coupling or a Hubbard U. D4 adds an attraction between pairs of atoms, whose strength goes by their elements, their numbers of neighbours and their estimated charges, and a term for triples. For many elements the pairs' strength can change abruptly with the number of neighbours, which put steps of up to 40 meV per atom in the energies of their measured crystals as we scaled the cells. Such steps turned up with Be, Na, Mg, K, Ca, Cr, Mn, Fe, Co, Ni, Rb, Sr, Tc, Ru, Pd, In, Sn, Cs, Ba, Eu, Re, Os, Tl and Pb, though seldom with some of them. Smaller ones, of up to about 7 meV per atom, also turned up with some of the other elements, most often Mo and W."}, "values": {"volume_Å3_per_atom": 15.8, "density_g_per_cm3": 1.78, "formation_energy_eV_per_atom": -0.181, "band_gap_eV": 0.0, "magnetic_order": "none"}, "structure": {"origin_choice": 2, "cell": {"a": 6.323}, "sites": [["Li", "8a", 0.125, 0.125, 0.125], ["Al", "8b", 0.375, 0.375, 0.375]], "relaxed_in": "r²SCAN+D4", "starting_structure": "a calculated one from the Materials Project", "before_relaxation": {"space_group": "Fd-3m", "origin_choice": 2, "cell": {"a": 6.327}, "sites": [["Li", "8a", 0.125, 0.125, 0.125], ["Al", "8b", 0.375, 0.375, 0.375]]}}, "notes_on_the_results": {"notes": ["Relaxed LiAl: space group Fd-3m, 4 atoms in the primitive cell, 15.80 Å³ per atom, 1.78 g/cm³", "Neighbours: Li has 10 Al (4 at 2.74 and 6 at 3.16 Å) and 4 Li at 2.74 Å. Al has 10 Li (4 at 2.74 and 6 at 3.16 Å) and 4 Al at 2.74 Å.", "Formation energy: −0.181 eV per atom, from bcc Li (space group Im-3m) and fcc Al (space group Fm-3m).", "Magnetism: no moments survive from a start with parallel spins.", "Band gap (r²SCAN+D4): none, as the valence and conduction bands overlap, by at least 0.39 eV. The density of states at the Fermi level, averaged over about 0.1 eV, is 0.16 per eV per atom."]}, "run_times": {"this_calculation": ["r²SCAN+D4 single point, 3 runs (4 atoms): from 5 s (8×8×8 k-mesh, light settings) to 10 s (5×5×5 k-mesh, spin-polarised) on 4 vCPUs (Intel Xeon), summing to 22 s.", "r²SCAN+D4 relaxation, 2 runs (4 atoms, 4 steps): 8 s (9×9×9 k-mesh) and 18 s (15×15×15 k-mesh) on 4 vCPUs (Intel Xeon).", "r²SCAN+D4 single point with band energies, 4 runs (4 atoms, 9×9×9 k-mesh): from 7 s (bands at 378 k-points) to 10 s (bands at 11 k-points) on 4 vCPUs (Intel Xeon), summing to 36 s.", "Together these used 5.6 vCPU-minutes."]}}